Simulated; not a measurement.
{"formula": "Al2TiI4Br4", "space_group": "C2/m", "property": "band gap", "method": {"name": "HSE06, without phonons or spin–orbit coupling, but for the values that name the coupling", "program": "dft", "known_error": "In our tests on 44 magnetic insulators of 3d metals, HSE06 missed the measured gap, mostly an edge of absorption, by 0.7 eV on average, and was usually too wide."}, "notes": ["Whether the gap is direct is judged in the zone of the magnetic cell, which is twice as large as the crystal's primitive cell and folds its bands.", "Excitations within a partly filled d shell can absorb light far below this gap.", "That is with the moments along c, and is only an estimate, since a magnet's band edges may be other states in the two methods.", "The remaining notes are on the crystal's structure and ground state.", "r²SCAN+U+rVV10 can choose the wrong magnetic order, or give one to a crystal that really has none."], "caution": "The crystal's structure or ground state is in some doubt; see the notes after the results.", "structure": {"cell": {"a": 13.918, "b": 8.37, "c": 6.637, "beta": 96.73}, "sites": [["Al", "4i", 0.1799, 0, 0.6276], ["Ti", "2a", 0, 0, 0], ["I", "8j", 0.0943, 0.2394, 0.7681], ["Br", "4i", 0.1645, 0, 0.2713], ["Br", "4i", 0.3418, 0, 0.7243]], "relaxed_in": "r²SCAN+U+rVV10 (U = 1.4 eV on Ti)", "starting_structure": "a calculated one from the Open Quantum Materials Database"}, "values": {"band_gap_eV": 2.94, "gap_type": "indirect", "least_direct_gap_eV": 2.99, "band_gap_with_spin_orbit_eV": 2.93, "sizes_of_the_largest_moments_within_atomic_spheres_μB": {"Ti": 1.62}}, "ground_state": {"method": "r²SCAN+U+rVV10", "program": "dft", "energy_above_hull_meV_per_atom": 1, "band_gap_eV": 2.34, "band_gap_with_spin_orbit_eV": 2.33, "magnetic_order": "antiferromagnetic"}, "notes_on_the_results": {"notes": ["The gap with spin–orbit coupling is HSE06's, less the 0.01 eV that the coupling takes from the gap in r²SCAN+U+rVV10 on this structure.", "The remaining notes are on the crystal's structure and ground state.", "The crystal's relaxation moved far from the starting structure."]}, "run_times": {"this_property": ["HSE06 single point with band energies (22 atoms, 12 k-points, bands at 7 k-points, spin-polarised): 79 s on 32 vCPUs (Intel Xeon)."]}}